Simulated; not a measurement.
{"material": "amorphous Ti₇₆Zn₁₇Ta₇ oxide", "family": "optical oxide films and glasses", "design": {"base": "Ti", "second": "Zn", "second_percent": 17, "third": "Ta", "third_percent": 7, "fourth": null, "fourth_percent": 0}, "nominal_atomic_percent": {"O": 65.1, "Ta": 2.44, "Ti": 26.53, "Zn": 5.93}, "method": "One cell of this glass, which learned potentials quenched from the melt and DFT then relaxed. One cell's values scatter about the glass's. Springs kept the hot anions from pairing. So fast a quench leaves more disorder than a real glass has, and the composition may really crystallise or unmix. VASP then calculated the cells in r²SCAN+rVV10 at one k-point, without spin. A cell counts as relaxed if no force is over 0.15 eV/Å. A learned potential proposes how the ions follow a strain or a field, and directions in which it slides are pinned. That can leave one cell's modulus a fifth too high. The moduli are Voigt's averages, an upper bound. Neighbours are counted within 1.32 times the cation's usual distance to its three nearest anions, and their means are over the cations. The mean bond length averages each kind of bond's median. The formation energy is from the elements' crystals and molecules, whose runs had their own cutoff and k-meshes, with no correction. The electrons' responses are plain r²SCAN's. The spectrum is of independent electrons on a finer mesh, with the empty bands raised by HSE06's shift. Tauc's line is fitted where α is 30,000 to 200,000 per cm, and no gap is given where it ends well below the cells' lowest transitions. The index is at 633 nm, from ε∞ in a finite field, with that spectrum's dispersion.", "check_against_measurements": {"summary": "Against measurements on dense films and bulk glasses of oxides and oxynitrides, this method's mean error, and its root-mean-square error in a change, were: density 1% low and 5% (45 cases); Young's modulus 18% low and 21% (29 cases); index 1% high and 3% (34 cases); dielectric constant κ 3% low and 37% (76 cases); Tauc gap 13% low and 23% (31 cases, and 1 with no value). Over amorphous materials of all sorts, they were 1% high and 2% for 50 bond lengths, and 1% high and 13% for 53 coordination numbers. No formation energy or thermal conductivity was compared.", "properties": {"density": {"bar": "met", "least_change_taken_as_resolved": "12%"}, "Young's modulus": {"bar": "missed, with an error in a change of 21% (23% among films), against a bar of 11% and 64% for predicting no change", "least_change_taken_as_resolved": "26%"}, "refractive index": {"bar": "missed, with an error in a change of 4.1% among films, against a bar of 3.5% and 19% for predicting no change", "least_change_taken_as_resolved": "7%"}, "dielectric constant κ": {"bar": "missed, with an error in a change of 37% (45% among films), against a bar of 15% and 90% for predicting no change", "least_change_taken_as_resolved": "57%"}, "Tauc gap": {"bar": "missed, with an error in a change of 23%, against a bar of 9% and 39% for predicting no change", "least_change_taken_as_resolved": "26%"}, "mean bond length": {"bar": "missed, with an error in a change of 2.7% among films, against a bar of 2% and 22% for predicting no change", "least_change_taken_as_resolved": "4%"}, "mean coordination number": {"bar": "missed, with an error in a change of 13% (15% among films), against a bar of 10% and 69% for predicting no change", "least_change_taken_as_resolved": "17%"}}}, "atoms_in_the_cell": {"O": 63, "Ta": 2, "Ti": 26, "Zn": 6}, "density_g_per_cm3": 4.391, "youngs_modulus_gpa": 96.025, "mean_coordination": 5.382, "mean_bond_length_angstrom": 1.927, "formation_energy_ev_per_atom": -3.062, "static_dielectric_constant": 24.145, "refractive_index": 2.297, "tauc_gap_ev": 4.076, "bulk_modulus_gpa": 81.481, "shear_modulus_gpa": 36.831, "electronic_dielectric_constant": 4.987, "hse06_gap_between_levels_at_gamma_ev": 3.986, "failures": [], "structure_from_the_learned_potential": {"cubic_cell_side_angstrom": 10.461, "positions_angstrom": {"O": [[4.65, 7.82, 4.101], [2.291, 2.339, 2.559], [2.087, 0.62, 4.989], [1.819, 3.361, 5.71], [4.751, 5.567, 8.186], [8.926, 7.404, 3.397], [8.127, 9.265, 5.278], [3.239, 9.816, 2.652], [7.505, 5.031, 7.375], [3.716, 3.524, 0.74], [4.754, 8.025, 9.38], [6.394, 9.005, 0.888], [0.707, 4.076, 3.248], [1.938, 8.519, 0.401], [0.759, 5.823, 1.383], [9.416, 2.374, 1.745], [2.987, 6.053, 10.012], [3.434, 2.909, 8.608], [0.66, 0.626, 0.109], [5.429, 0.51, 1.955], [4.898, 5.235, 5.49], [10.221, 6.642, 9.389], [8.949, 10.192, 2.966], [6.955, 2.397, 0.781], [1.768, 7.689, 2.965], [2.56, 8.57, 5.477], [4.748, 2.71, 3.715], [6.022, 5.413, 2.952], [7.52, 1.502, 4.394], [1.226, 1.153, 8.055], [6.585, 9.336, 7.063], [5.902, 0.676, 9.307], [0.88, 10.415, 2.511], [3.191, 0.871, 0.126], [1.224, 3.285, 10.388], [7.394, 7.288, 9.149], [9.232, 7.283, 6.973], [8.688, 2.111, 9.065], [8.361, 10.398, 0.635], [5.582, 2.216, 6.441], [7.614, 6.866, 1.346], [0.099, 9.198, 4.88], [5.721, 5.421, 0.176], [2.932, 5.365, 2.28], [4.386, 7.641, 1.518], [9.661, 9.595, 8.651], [8.2, 4.299, 4.375], [8.907, 4.94, 2.125], [8.619, 4.873, 9.903], [0.188, 6.195, 4.988], [9.284, 0.903, 6.578], [7.08, 6.877, 5.285], [4.858, 7.563, 6.675], [10.379, 4.717, 7.325], [5.272, 10.253, 4.712], [6.723, 8.732, 3.312], [5.915, 3.31, 9.01], [10.175, 1.918, 4.261], [9.705, 8.144, 0.966], [3.919, 0.378, 7.627], [2.474, 6.139, 7.041], [2.251, 8.505, 8.201], [2.56, 5.617, 4.604]], "Ta": [[8.132, 8.753, 1.935], [9.469, 6.232, 0.665]], "Ti": [[6.586, 0.62, 0.511], [1.999, 3.859, 1.494], [3.379, 7.086, 8.474], [5.718, 1.57, 4.751], [7.579, 5.807, 3.456], [1.526, 2.238, 4.343], [6.223, 8.666, 5.355], [4.547, 4.475, 9.689], [2.76, 6.983, 1.206], [3.625, 7.047, 5.346], [2.092, 1.946, 9.518], [5.039, 9.097, 2.571], [1.305, 5.079, 6.186], [4.893, 1.846, 8.046], [9.869, 0.709, 1.512], [1.768, 9.43, 4.021], [6.167, 7.206, 10.405], [2.124, 10.186, 1.115], [8.922, 0.468, 4.821], [9.357, 7.83, 5.168], [9.363, 3.504, 3.25], [5.982, 5.862, 6.696], [1.191, 6.014, 3.411], [7.596, 3.304, 9.811], [9.845, 0.885, 8.246], [9.071, 5.725, 8.031]], "Zn": [[4.225, 2.024, 1.938], [5.164, 9.515, 8.304], [4.433, 4.648, 3.646], [2.324, 10.072, 6.906], [0.605, 8.403, 9.281], [8.135, 8.673, 7.958]]}}, "structure_relaxed_by_dft": {"cubic_cell_side_angstrom": 10.437, "positions_angstrom": {"O": [[4.608, 7.813, 4.104], [2.263, 2.371, 2.533], [2.123, 0.646, 4.966], [1.847, 3.359, 5.705], [4.72, 5.541, 8.161], [8.978, 7.399, 3.391], [8.098, 9.251, 5.258], [3.222, 9.79, 2.658], [7.45, 5.057, 7.375], [3.671, 3.543, 0.702], [4.784, 7.977, 9.368], [6.406, 8.969, 0.893], [0.668, 4.079, 3.293], [1.938, 8.504, 0.405], [0.753, 5.782, 1.371], [9.416, 2.405, 1.717], [2.982, 6.056, 10.007], [3.46, 2.904, 8.563], [0.665, 0.632, 0.096], [5.402, 0.478, 1.944], [4.818, 5.207, 5.47], [10.22, 6.594, 9.355], [8.915, 10.182, 2.952], [6.899, 2.37, 0.824], [1.742, 7.675, 2.949], [2.518, 8.559, 5.476], [4.741, 2.681, 3.655], [5.994, 5.372, 2.948], [7.545, 1.559, 4.34], [1.237, 1.162, 8.032], [6.572, 9.284, 7.063], [5.896, 0.661, 9.27], [0.874, 10.409, 2.506], [3.201, 0.903, 0.164], [1.205, 3.293, 10.329], [7.458, 7.263, 9.206], [9.179, 7.283, 6.953], [8.663, 2.068, 9.098], [8.354, 10.374, 0.617], [5.601, 2.198, 6.376], [7.596, 6.819, 1.393], [0.09, 9.273, 4.895], [5.763, 5.362, 0.161], [2.907, 5.349, 2.295], [4.394, 7.612, 1.521], [9.675, 9.569, 8.627], [8.195, 4.356, 4.403], [8.879, 4.914, 2.132], [8.613, 4.826, 9.867], [0.178, 6.225, 5.021], [9.25, 0.915, 6.578], [7.017, 6.845, 5.253], [4.836, 7.537, 6.653], [10.312, 4.689, 7.278], [5.313, 10.215, 4.64], [6.72, 8.609, 3.298], [5.925, 3.278, 8.982], [10.169, 1.909, 4.248], [9.683, 8.1, 0.933], [3.919, 0.377, 7.596], [2.445, 6.124, 7.046], [2.278, 8.497, 8.198], [2.496, 5.634, 4.598]], "Ta": [[8.148, 8.735, 1.93], [9.421, 6.178, 0.653]], "Ti": [[6.567, 0.588, 0.505], [1.942, 3.889, 1.477], [3.377, 7.053, 8.463], [5.741, 1.565, 4.681], [7.543, 5.83, 3.43], [1.538, 2.267, 4.321], [6.205, 8.62, 5.349], [4.554, 4.443, 9.652], [2.753, 6.976, 1.231], [3.58, 7.027, 5.335], [2.109, 1.965, 9.492], [5.057, 9.066, 2.581], [1.291, 5.061, 6.178], [4.91, 1.838, 7.989], [9.848, 0.737, 1.497], [1.8, 9.457, 4.014], [6.168, 7.158, 10.408], [2.112, 10.173, 1.111], [8.922, 0.468, 4.823], [9.386, 7.856, 5.16], [9.305, 3.478, 3.293], [5.94, 5.833, 6.654], [1.111, 6.026, 3.407], [7.575, 3.267, 9.837], [9.837, 0.882, 8.245], [9.042, 5.722, 8.01]], "Zn": [[4.199, 2.013, 1.868], [5.136, 9.478, 8.294], [4.389, 4.618, 3.625], [2.291, 10.075, 6.896], [0.624, 8.358, 9.271], [8.122, 8.66, 7.967]]}}, "run_times": ["melt and quench on the learned potential PET-MAD-S 1.6 (with VASP's single points, to correct its pressure), 6 runs (97 to 100 atoms): 7,548 to 9,998 s each on 4 vCPUs (AMD EPYC).", "r²SCAN+rVV10 relaxation in VASP, 6 runs (97 to 100 atoms): 497 to 12,044 s each on 16 vCPUs (AMD EPYC, Intel Xeon).", "r²SCAN response to a field in VASP, 4 runs (97 to 100 atoms): 826 to 1,899 s each on 16 vCPUs (AMD EPYC, Intel Xeon).", "r²SCAN+rVV10 force constants in VASP, 4 runs (97 to 100 atoms): 1,111 to 2,341 s each on 16 vCPUs (AMD EPYC, Intel Xeon).", "r²SCAN+rVV10 elastic constants in VASP, 6 runs (97 to 100 atoms): 3,684 to 6,955 s each on 16 vCPUs (AMD EPYC, Intel Xeon).", "HSE06 levels in VASP, 4 runs (97 to 100 atoms): 186 to 311 s each on 16 vCPUs (AMD EPYC, Intel Xeon).", "r²SCAN optical spectrum in VASP, 4 runs (97 to 100 atoms): 542 to 952 s each on 16 vCPUs (AMD EPYC, Intel Xeon)."]}